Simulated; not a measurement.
{"formula": "Na2LuMoO4(PO4)", "space_group": "Ibca", "property": "point defect", "of": {"defect": "N on O's site", "site": ["O", "16f", 0.0387, 0.1296, 0.7701]}, "method": {"name": "DD-RSH-CAM supercell at one k-point, with the atoms held where r²SCAN left them after a search in PBEsol, and corrected for its size", "program": "VASP 6.6.1, with our DFT code for the band gap and the permittivities, and pydefect 0.10.1 for the correction", "known_error": "Four deep acceptors' levels were 0.4 to 1.2 eV deeper than measured."}, "notes": ["The remaining notes are on the crystal's structure and ground state.", "In a wide-gap oxide of Ti, V, Nb, Ta, Mo or W, the gap in r²SCAN is typically 0 to 15% below the measured edge of absorption, by our tests."], "caution": "Some of these results are doubtful; see the notes after them.", "structure": {"cell": {"a": 6.772, "b": 11.962, "c": 17.936}, "sites": [["Na", "16f", 0.0077, 0.0588, 0.1536], ["Lu", "8d", 0.25, 0.3207, 0], ["Mo", "8e", 0, 0.25, 0.3239], ["P", "8d", 0.25, 0.0676, 0], ["O", "16f", 0.0387, 0.1296, 0.7701], ["O", "16f", 0.0728, 0.1482, 0.0069], ["O", "16f", 0.214, 0.2278, 0.3802], ["O", "16f", 0.2402, 0.009, 0.5684]], "relaxed_in": "r²SCAN", "starting_structure": "a calculated one from the Materials Project"}, "values": {"host_band_gap_eV": 8.19, "stable_charges": [3, 2, 1, 0, -1], "further_charges_may_be_stable": true, "transition_levels": [{"charges": "+3/+2", "above_valence_band_eV": 3.19, "below_conduction_band_eV": 5.0}, {"charges": "+2/+1", "above_valence_band_eV": 3.4, "below_conduction_band_eV": 4.79}, {"charges": "+1/0", "above_valence_band_eV": 3.8, "below_conduction_band_eV": 4.39}, {"charges": "0/-1", "above_valence_band_eV": 4.23, "below_conduction_band_eV": 3.96}]}, "ground_state": {"method": "r²SCAN", "program": "our DFT code", "energy_above_hull_meV_per_atom": 19, "magnetic_order": "none"}, "notes_on_the_results": {"notes": ["Charges from +3 to −1 were calculated, in a supercell of 104 atoms whose images lie 11.3 Å apart. There, at one mean-value k-point, away from Γ, VASP relaxed 21 defect structures with PBEsol, and then, with r²SCAN, the best at each charge that the defect held. A relaxation stops, often at its first step in the second functional, once it is predicted to gain under 4 meV more in the first or 8 meV in the second, and that gain is counted. One that runs out of steps may have up to 50 meV left. The size correction (after Kumagai and Oba) uses a static permittivity of 6 to 26 by axis. Of three sites it is on the one that is lowest at a charge of −1, by 0.09 and 0.46 eV in PBEsol. Its other charges were started only there, and on another site its levels may differ. Of the four sites that O has, only three were calculated.", "VASP then ran DD-RSH-CAM on five of the defect's structures and on the perfect cell, with the atoms held. Those are the states that were stable in r²SCAN or might become so, and the hybrid hasn't tested any other charge. The valence-band top is the perfect cell's highest level, moved by r²SCAN's step from its k-point to the true top, and the gap of 8.2 eV is DD-RSH-CAM's by our DFT code. DD-RSH-CAM's share of exact exchange falls from 100% at short range to 36% at long range, which is the inverse of the crystal's electronic permittivity, and is half way between at 0.4 Å. Where a band edge is made of d levels whose shell isn't full, DD-RSH-CAM's gap can be far too wide: by 1 to 3 eV in the monoxides from MnO to NiO (Liu et al., 2020, J. Phys.: Condens. Matter 32, 015502). In our tests it is 0.7 eV too wide in TiO₂, whose shell is empty, and in LiCoO₂, whose cobalt has no moment, it is 6.5 eV where HSE06 gives 4.2.", "As the Fermi level rises through the gap, the defect's charge goes from +3 to +2, then +1, then 0, then −1. (+3/+2) lies 3.19 eV above the valence-band top and 5.00 eV below the conduction-band bottom. (+2/+1) lies 3.40 eV above the valence-band top and 4.79 eV below the conduction-band bottom. (+1/0) lies 3.80 eV above the valence-band top and 4.39 eV below the conduction-band bottom. (0/−1) lies 4.23 eV above the valence-band top and 3.96 eV below the conduction-band bottom.", "Counting from the valence-band top, the study from r²SCAN's energies, in HSE06's gap of 5.7 eV, has (+3/+2) at 1.50 eV; (+2/+1) at 1.62 eV; (+1/0) at 2.30 eV; (0/−1) at 2.59 eV. That puts (+3/+2) 4.21 eV, (+2/+1) 4.09 eV, (+1/0) 3.42 eV and (0/−1) 3.12 eV below HSE06's conduction-band bottom.", "At a charge of −1, it has 1 Mo at 1.71 Å, where O had 1 Mo at 1.75 Å. At a charge of 0, with one unpaired electron and 65% of the atoms' spin on one N, it has 1 Mo at 1.84 Å, where O had 1 Mo at 1.75 Å. At a charge of +1, it has 1 O at 1.45 Å and 1 Mo at 1.88 Å, where O had 1 Mo at 1.75 Å, and lies 1.0 Å off the site, and one O atom has moved 1.1 Å towards the defect's site. At a charge of +2, with one unpaired electron and 62% of the atoms' spin on one N, it has 1 O at 1.36 Å, where O had 1 Mo at 1.75 Å (of which 1 Mo is now 2.05 Å away), and lies 0.9 Å off the site, and one O atom has moved 1.2 Å towards the defect's site. At a charge of +3, it has 2 O at 1.41 Å, where O had 1 Mo at 1.75 Å (of which 1 Mo is now 2.09 Å away), and lies 1.7 Å off the site, and 2 O atoms have moved 0.9 to 1.0 Å towards the defect's site.", "At a charge of −1, DD-RSH-CAM leaves a force of 2.1 eV/Å, net of any in the perfect cell, on an atom, so that state might gain up to some tenths of an eV by relaxing.", "No charge more positive than +3 was calculated, though it may reach one, so a level may be missing. Only the nearest neighbours are listed, so longer bonds may be left out.", "The charge +2 is stable by only 0.10 eV, which is within this method's error, so it may not be stable at all."]}, "run_times": {"this_property": ["Our DFT code, r²SCAN DFPT permittivity and Born charges with their ground state (52 atoms, 16 k-points, further k-points of its own for the field's response): 52 s on 16 vCPUs (Intel Xeon).", "Our DFT code, RPA@r²SCAN dielectric matrix at one q-point with its ground state (52 atoms, 3 k-points, 3,031 empty bands, 100 eV screening cutoff): 9.0 min on 16 vCPUs (Intel Xeon).", "Our DFT code, DD-RSH-CAM single point (52 atoms, 16 k-points): 3.3 min on 32 vCPUs (AMD EPYC).", "Our DFT code, DD-RSH-CAM's screened stand-in single point with band energies (52 atoms, 16 k-points, bands at 2 k-points): 3.8 min on 32 vCPUs (AMD EPYC).", "Our DFT code, r²SCAN single point (52 atoms, 16 k-points): 37 s on 4 vCPUs (Intel Xeon).", "Our DFT code, HSE06 single point with band energies (52 atoms, 16 k-points, bands at 2 k-points): 4.6 min on 32 vCPUs (Intel Xeon).", "Our DFT code, r²SCAN single point with band energies (52 atoms, 45 k-points, bands at 4 k-points): 22 s on 16 vCPUs (Intel Xeon).", "Our DFT code, r²SCAN DFPT Γ-point phonons, permittivity and Born charges with their ground state (52 atoms, 16 k-points, further k-points of its own for the field's response): 9.2 min on 16 vCPUs (Intel Xeon).", "pydefect, finite-size charge corrections, 26 runs: 2 to 4 s each on 4 vCPUs, summing to 71 s.", "Its runs, timed or not, include those on the perfect crystal, and the semilocal search for the defect's structures."]}}